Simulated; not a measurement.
{"formula": "Ba2PdCuAl6", "space_group": "R-3m", "property": "electric field gradients and quadrupole couplings", "method": {"name": "r²SCAN", "program": "our DFT code", "known_error": "In our tests on 74 crystals, 83 quadrupole couplings of various elements lay typically 10% from the measured ones, and within 25% four times in five, though small ones can be far off."}, "notes": ["The gradients are for atoms at rest. Vzz is the tensor's principal value of largest size. A coupling is the size of eQVzz/h, for the isotope's tabulated quadrupole moment Q (Stone, IAEA, INDC(NDS)-0833, 2021).", "The gradient at Pd is what is left of large parts that cancel. In our repeats of gradients over 0.3 × 10²¹ V/m² that passed our other checks, our DFT code's and VASP's sizes differed by over a quarter at 3 of 36 sites of Pd and 12 of 55 of Pt."], "caution": "Some of these results are doubtful; see the notes after them.", "structure": {"cell": {"a": 6.631, "c": 17.929}, "sites": [["Ba", "6c", 0, 0, 0.2023], ["Pd", "3a", 0, 0, 0], ["Cu", "3b", 0, 0, 0.5], ["Al", "18h", 0.1314, 0.8686, 0.6179]], "relaxed_in": "r²SCAN", "starting_structure": "a calculated one from the Alexandria database"}, "values": {"sites": {"Ba": {"Vzz_1e21_V_per_m2": -11.8, "asymmetry": 0.0, "isotope": "137Ba", "quadrupole_coupling_size_MHz": 67.5, "highest_NQR_line_MHz": 33.7}, "Pd": {"Vzz_1e21_V_per_m2": 0.18, "asymmetry": 0.0, "isotope": "105Pd", "quadrupole_coupling_size_MHz": 2.89, "highest_NQR_line_MHz": 0.867}, "Cu": {"Vzz_1e21_V_per_m2": 0.98, "asymmetry": 0.0, "Vzz_axis": "along c", "isotope": "63Cu", "quadrupole_coupling_size_MHz": 5.2, "highest_NQR_line_MHz": 2.6}, "Al": {"Vzz_1e21_V_per_m2": -2.61, "asymmetry": 0.53, "isotope": "27Al", "quadrupole_coupling_size_MHz": 9.25, "highest_NQR_line_MHz": 2.64}}}, "ground_state": {"method": "r²SCAN", "program": "our DFT code", "energy_above_hull_meV_per_atom": 63, "magnetic_order": "none"}, "notes_on_the_results": {"notes": ["By Löwdin's projections, Cu's d orbitals hold 9.69 electrons, and dxy + dx²−y² − (dxz + dyz)/2 − dz² is +0.05, with z along the axis of Vzz. These counts move charge from anions to cations, so they compare only between sites with like neighbours, and to about 0.03 electron. A positive imbalance makes Vzz more positive, but uneven p orbitals, which aren't counted, often outweigh it.", "At Ba, Pd and Al, a coarser mesh of k-points may change the gradient by up to a quarter, or by 0.04 × 10²¹ V/m² where it is small."]}, "run_times": {"this_property": ["Our DFT code, r²SCAN single point with electric field gradients, 2 runs (10 atoms): 9 s (1,024 k-points) and 17 s (2,000 k-points) on 16 vCPUs (AMD EPYC).", "Our DFT code, r²SCAN single point (10 atoms, 432 k-points): 22 s on 4 vCPUs (AMD EPYC).", "Together these used 8.4 vCPU-minutes."]}}